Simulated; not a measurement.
{"formula": "MgZrCoPt", "space_group": "F-43m", "property": "magnetic ground state among collinear orders", "method": {"name": "r²SCAN", "program": "dft", "known_error": "On metals of V to Ni other than oxides and halides in our tests, it told rightly whether a magnet has a net moment or is an antiferromagnet in 82 of 96, made strong magnets' net moments 14% too large on average, and gave moments to 13 of 22 that have no magnetic order. Its competing phases and elements may have used any of our builds. Put on one zero, their energies agreed within 0.13 meV per atom in nine of ten, but about one magnetic run in fifty ended in another state."}, "notes": ["The moments are spins alone, and a site's is that within a sphere whose radius is about 0.4 of its atom's shortest bond.", "The values with spin–orbit coupling rest on a further run, with no atom moved and the spins started along c. All the others leave it out.", "r²SCAN puts the magnetic metals Cr, Fe and Co too low in energy beside many of their compounds, so one that has been made can seem unstable, most of all where that element is among its competing phases.", "Plain r²SCAN's moments in the antiferromagnetic metals that we tested were about right where the measured ones are large, but 1 to 2 μB too high where those are about 2 μB or less. Plain r²SCAN also gives moments, small or large, to many metals that have no magnetic order."], "caution": "Some of these results are doubtful; see the notes after them.", "values": {"magnetic_order": "antiferromagnetic", "kind_of_order_is_decided_in_this_method": true, "net_moment_μB_per_formula_unit": 0.0, "site_moments_μB": {"Co": [1.61, -1.61], "Pt": [0.06, -0.06]}, "with_spin_orbit": {"sizes_of_spin_moments_μB": {"Co": 1.61}}, "without_it_on_the_same_k_points": {"sizes_of_spin_moments_μB": {"Co": 1.61}}, "list_of_orders": [{"order": "the ground state's order (spins opposed in 2/3 of the Co–Co pairs at 4.52 Å and none at 6.39 Å)", "energy_meV_per_magnetic_atom": -29}, {"order": "parallel spins", "energy_meV_per_magnetic_atom": 0}, {"order": "spins opposed in 2/3 of the Co–Co pairs at 4.52 Å and 1/3 at 6.39 Å", "energy_meV_per_magnetic_atom": 52}, {"order": "spins opposed in half of the Co–Co pairs at 4.52 Å and all at 6.39 Å", "energy_meV_per_magnetic_atom": 197}]}, "structure": {"cell": {"a": 6.392}, "sites": [["Mg", "4a", 0, 0, 0], ["Zr", "4b", 0.5, 0.5, 0.5], ["Co", "4c", 0.25, 0.25, 0.25], ["Pt", "4d", 0.75, 0.75, 0.75]], "relaxed_in": "r²SCAN", "starting_structure": "a calculated one from the Alexandria database"}, "ground_state": {"method": "r²SCAN", "program": "dft", "energy_above_hull_meV_per_atom": 26}, "notes_on_the_results": {"notes": ["By their coarse meshes of k-points, the list's energies can be several meV off.", "Spins are opposed in 2/3 of the Co–Co pairs at 4.52 Å and in none at 6.39 Å. The spins form alternating (100) layers, 3.2 Å apart.", "This is the lowest state found from five collinear starts. The list's distances and energies, per Co, are from rougher runs with fewer k-points, on the structure relaxed from parallel spins. With the two compared states relaxed and with the full k-points, this state lies 29 meV per Co below parallel spins. The list leaves out the state without moments, which lies at +529."]}}